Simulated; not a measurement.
{"formula": "Zr2SnC", "space_group": "P6_3/mmc", "property": "relaxed structure and formation energy", "method": {"name": "r²SCAN", "program": "dft", "known_error": "On alloys and other crystals with few anions or none in our tests, it missed measured formation enthalpies by 0.05 eV per atom and volumes by 1.5% on average. Its competing phases and elements may have used any of our builds. Put on one zero, their energies agreed within 0.13 meV per atom in nine of ten, but about one magnetic run in fifty ended in another state."}, "notes": ["A learned potential took the relaxation's first steps, and DFT finished it. No distortion of lower symmetry was looked for, except any that an order of spins or orbitals brings, so the crystal may be unstable against one.", "The values with spin–orbit coupling rest on a further run, with no atom moved. All the others leave it out.", "The hull is built from a list of measured and predicted phases of these elements, in the same method. Most of those were relaxed by a learned potential and then loosely by DFT, which in a few left the potential's cell as it was.", "In our tests the cohesive energies of 22 transition metals missed by 0.4 eV per atom on average, and a compound carries its elements' errors in proportion.", "The states at the Fermi level are averaged over about 0.1 eV.", "Our list of phases has no other structure of this formula, so none was compared.", "r²SCAN puts grey tin, the reference for Sn, about 0.1 eV per atom too far below white tin, the metal (against the real difference in Mehl et al., arXiv:2010.07168). So a metal's formation energy can be about 0.1 eV too high for each Sn atom, as our fit to measured intermetallics also finds, with a wide scatter. That changes its energy above the hull only where elemental Sn is a competing phase."], "structure": {"cell": {"a": 3.375, "c": 14.659}, "sites": [["Zr", "4f", "1/3", "2/3", 0.5851], ["Sn", "2c", "1/3", "2/3", 0.25], ["C", "2a", 0, 0, 0]], "relaxed_in": "r²SCAN", "before_relaxation": {"source": "a calculated one from the Materials Project", "space_group": "P6_3/mmc", "cell": {"a": 3.377, "c": 14.655}, "sites": [["Zr", "4f", "1/3", "2/3", 0.5849], ["Sn", "2c", "1/3", "2/3", 0.25], ["C", "2a", 0, 0, 0]]}}, "values": {"formation_energy_eV_per_atom": -0.88, "energy_above_hull_meV_per_atom": 0, "cohesive_energy_eV_per_atom": 6.44, "band_gap_eV": 0.0, "states_at_fermi_level_per_eV_per_atom": 0.39, "unenhanced_sommerfeld_coefficient_mJ_per_K2_per_mol_of_atoms": 0.92, "density_g_per_cm3": 7.19, "volume_Å3_per_atom": 18.08, "magnetic_order": "none", "formation_energy_with_spin_orbit_eV_per_atom": -0.88, "band_gap_with_spin_orbit_eV": 0.0, "states_at_fermi_level_with_spin_orbit_per_eV_per_atom": 0.39, "dimensions_of_bonding": 3, "is_polar": false, "nearest_neighbours_Å": {"Zr–C": 2.31, "Zr–Sn": 3.1}, "neighbours": {"Zr": "3 C at 2.31 Å, 3 Sn at 3.10 Å and 9 Zr (3 at 3.17 and 6 at 3.38 Å)", "Sn": "6 Zr at 3.10 Å and 6 Sn at 3.38 Å [anticuboctahedron]", "C": "6 Zr at 2.31 Å [CZr₆ octahedron, angles 86 to 94°]"}, "lowest_mixture_of_other_formulas": [{"formula": "Zr3SnC2", "space_group": "P6_3/mmc", "share_of_atoms": 0.75, "formation_energy_eV_per_atom": -0.951, "structure_is_by_analogy": true}, {"formula": "Zr5Sn4", "space_group": "P6_3/mcm", "share_of_atoms": 0.188, "formation_energy_eV_per_atom": -0.65, "structure_is_from": "the Materials Project"}, {"formula": "ZrSn2", "space_group": "Fddd", "share_of_atoms": 0.062, "formation_energy_eV_per_atom": -0.434, "structure_is_from": "the Materials Project"}], "energy_above_that_mixture_meV_per_atom": -17}, "measured": ["The measured isotropic Young's modulus is 178 GPa, on a dense polycrystal of 92–94% purity (El-Raghy et al., Journal of the European Ceramic Society, 2000).", "The measured hardness is 3.9 GPa, a Vickers hardness (quoted by Hadi et al., 2020).", "Measured: density 7.2 g/cm³ (theoretical density from lattice parameters).", "Measured: density 7.16 g/cm³ (211 MAX phase, theoretical density from lattice parameters).", "Measured: density 7.16 g/cm³."], "notes_on_the_results": {"notes": ["Through its 3 C, Zr shares edges with 3 Zr, and corners with 9 Zr (Zr–C–Zr 94 to 180°). That count leaves out Sn.", "The formation energy is relative to ω-Zr (lower in r²SCAN than its usual form), grey Sn and graphite.", "The relaxed crystal is itself among the listed phases, one from the Materials Project, and the Materials Project or the COD lists a sample in its space group.", "No lower state came from starting with parallel spins."]}, "run_times": {"relaxation_and_ground_state": ["r²SCAN single point, 5 runs (8 atoms): from 7 s (363 k-points, light settings) to 19 s (900 k-points) on 4 vCPUs (Intel Xeon), summing to 61 s.", "r²SCAN relaxation, 2 runs (8 atoms): 14 s (363 k-points, 5 steps) and 41 s (900 k-points, 4 steps) on 4 vCPUs (Intel Xeon).", "r²SCAN single point with band energies (8 atoms, 432 k-points, bands at 144 k-points): 9 s on 4 vCPUs (AMD EPYC 9R05).", "r²SCAN single point with density of states (8 atoms, 162 k-points, 1,296-point k-mesh for the density of states): 8 s on 4 vCPUs (AMD EPYC 9R45).", "r²SCAN+SOC single point with density of states (8 atoms, 162 k-points, 1,296-point k-mesh for the density of states): 19 s on 4 vCPUs (AMD EPYC 9R05).", "Together these used 10 vCPU-minutes."]}}